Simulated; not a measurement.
{"formula": "SiO2", "space_group": "I-43m", "property": "lattice thermal conductivity", "of": {"temperature_K": 600}, "method": {"name": "the phonons' Boltzmann equation with three-phonon, four-phonon and isotope scattering, and wave-like tunnelling between branches, on forces from r²SCAN", "program": "The DFT code, phono3py 4.13 and FourPhonon 1.3, with our own scripts for the force constants", "known_error": "In our tests near 300 K, some in PBEsol, crystals that were too anharmonic for this method or had imaginary modes came out at 0.3 to 4 times the measured value."}, "notes": ["Wavevectors q are in the reciprocal axes of the conventional cell.", "The remaining notes are on the crystal's structure and ground state.", "The gap in r²SCAN is typically 20 to 30% too narrow, by our tests."], "caution": "Some of these results are doubtful; see the notes after them.", "values": {"conductivity_W_per_m_K": null}, "structure": {"cell": {"a": 8.774}, "sites": [["Si", "12d", 0.25, 0.5, 0], ["O", "24g", 0.1452, 0.1452, 0.4597]], "relaxed_in": "r²SCAN", "starting_structure": "a calculated one from the Materials Project"}, "ground_state": {"method": "r²SCAN", "program": "dft", "energy_above_hull_meV_per_atom": 16, "magnetic_order": "none"}, "notes_on_the_results": {"notes": ["The conductivity isn't settled, since the calculation gives its phonons a mean width of 13.3% of their frequencies, which is too wide for the method, whose limit is 8%. That width may be the method's error, since the crystal has stiff bonds, with phonons up to 1233 cm⁻¹, and where such bonds swing, as in a molecular ion, this method can overstate four-phonon scattering. Without four-phonon scattering, whose calculated rates are unsure once they are so high, the mean width would be 4.3%. The fitted force constants give no imaginary phonon.", "The solution itself came to 1.82 W/(m K), as a mean over directions. That and the figures below may be far off, and count as no values. In our tests, crystals that were too anharmonic mostly came out at 0.4 to 0.9 times their measured conductivities, but CuI at 4 times. The force constants were fitted to the forces in 52 randomly displaced supercells, with Born charges found by perturbation theory with r²SCAN.", "The heat capacity is 1.83 MJ/(m³ K). In displacements as large as classical thermal motion's, the cubic forces are 18% of the harmonic ones. The strongest bonds set that figure, which says little of a loosely held atom. Over all the modes, most of which carry little heat, the phonons' widths are on average 13.3% of their frequencies, and would be 4.3% without four-phonon scattering. Four-phonon collisions make 27% of the scattering of those that carry the heat.", "Half of the heat is carried by phonons below 159 cm⁻¹, and nine tenths below 544, in a spectrum that reaches 1233 and whose widest gap runs from 838 to 1081. Half is carried by free paths of over 1.6 nm, in modes that hold 4.1% of the heat capacity. Half is carried by phonons that are faster than 4.1 km/s, and half by those that live longer than 0.40 ps. These medians follow whichever modes still carry the heat, so more scattering can raise them.", "By frequency, in steps of 100 cm⁻¹ from zero, the shares of the heat are 30, 30, 16, 7, 3, 7 and 4%, with 3% above 700. By branch, counted from the lowest at each wavevector, the first 6 carry 1, 27, 0, 4, 4 and 1%, and the other 48 together 63%.", "These are the 8 modes with the largest shares of the heat on this mesh of 343 wavevectors, each with its number of equivalent wavevectors, its frequency, speed and lifetime, and their joint share: branch 2 at q = (1/7, 1/7, 0), ×12, 32 cm⁻¹, 4.1 km/s, 19 ps, 26.2%; branch 9 at q = (3/7, 2/7, 1/7), ×48, 172 cm⁻¹, 4.2 km/s, 0.56 ps, 1.9%; branch 9 at q = (3/7, 3/7, 2/7), ×24, 167 cm⁻¹, 4.6 km/s, 0.71 ps, 1.5%; branch 9 at q = (3/7, 1/7, 0), ×24, 158 cm⁻¹, 5.9 km/s, 0.42 ps, 1.5%; branch 9 at q = (2/7, 1/7, 1/7), ×24, 142 cm⁻¹, 5.2 km/s, 0.50 ps, 1.4%; branch 10 at q = (3/7, 3/7, 2/7), ×24, 200 cm⁻¹, 5.4 km/s, 0.44 ps, 1.2%; branch 7 at q = (3/7, 1/7, 0), ×24, 122 cm⁻¹, 4.7 km/s, 0.52 ps, 1.2%; branch 5 at q = (3/7, 3/7, 2/7), ×24, 115 cm⁻¹, 3.3 km/s, 0.85 ps, 0.9%. The modes nearest Γ also stand for the longer waves that the mesh misses, so their shares, and those of the lowest frequencies, depend on the mesh. The four-phonon rates are sampled at random, so the lifetime and share of a mode that is scattered mostly that way can be far off.", "It would be 38% higher without four-phonon scattering, 1% higher with one isotope of each element, and 1% higher by relaxation times. Tunnelling between modes gives 47% of it, or 0.86 W/(m K), which is left out of the shares of the heat above. Our own correction for the longest sound waves, which phono3py's mesh samples poorly, gives 6% of the conductivity. In grains of 100 nm, whose walls scatter every phonon, it is 1.67 W/(m K), or 92% as much. That includes 0.86 W/(m K) of tunnelling, which was calculated again with the walls' scattering added to the modes' widths. Of the heat in those grains, tunnelling aside, half is carried below 172 cm⁻¹ and nine tenths below 567, and the lowest three branches carry 17%. Tunnelling isn't calculated again for the mean values without four-phonon scattering and with one isotope of each element, but is held at 0.86 W/(m K).", "By the fitted force constants, the lowest optical mode at Γ is 89 cm⁻¹, with 68% of its kinetic energy on O and 32% on Si; and the lowest mode of the waves that double the cell, at N, is 55 cm⁻¹, moving the atoms mostly across the wavevector, with 76% of its kinetic energy on O and 24% on Si. A mode can be low because its atoms are heavy, so these shares needn't show which atom is held most loosely.", "At 600 K its phonons are strongly damped. Heat then also shifts their frequencies, which is left out, and can change the value by a third or more. The widths and the four-phonon share may be too high, and the conductivity too low, since the crystal has stiff bonds, with phonons up to 1233 cm⁻¹, and where such bonds swing, as in a molecular ion, this method can overstate four-phonon scattering.", "A separate calculation of its harmonic spectrum, by frozen waves, found no imaginary mode at its own wavevectors.", "The remaining notes are on the crystal's structure and ground state.", "The crystal lies 16 meV per atom above another structure of this formula, a measured one (COD 9005017) in space group P3_221."]}, "run_times": {"this_property": ["Drawing of randomly displaced supercells: 2 s on 4 vCPUs (AMD EPYC).", "r²SCAN single point, 34 runs: from 5 s (90 atoms, 2 k-points) to 19 s (90 atoms, 2×2×2 k-mesh) on 16 vCPUs (AMD EPYC), summing to 5.5 min.", "r²SCAN single point, 22 runs: from 13 s (72 atoms, 1 k-point) to 26 s (54 atoms, 4 k-points) on 4 vCPUs, summing to 8.2 min.", "r²SCAN DFPT permittivity and Born charges with their ground state (18 atoms, 3×3×3 k-mesh, further k-points of its own for the field's response): 9 s on 16 vCPUs (AMD EPYC).", "phono3py and FourPhonon, phonon Boltzmann transport with three-phonon scattering and randomly sampled four-phonon processes, after a fit of force constants to given forces (18 atoms, 343 three-phonon q-points): 68 s on 16 vCPUs (AMD EPYC).", "Together these used 2.4 vCPU-hours."]}}